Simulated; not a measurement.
{"formula": "Fe5CoGa2", "space_group": "Pbam", "property": "plasma frequency and Fermi velocity", "method": {"name": "r²SCAN", "program": "The DFT code and BoltzTraP2 26.3.1", "known_error": "In our tests on 28 metals, its plasma frequencies missed the measured ones by 13% in the median and were mostly too high, most of all in the magnets Fe and FeSn, at 1.7 and 2.6 times the measured."}, "notes": ["BoltzTraP2 interpolated the bands from 3367 irreducible k-points. The sums over the Fermi surface are at 300 K, without spin–orbit coupling. The plasma frequency is Drude's, unscreened. All electrons are taken to have one mean free path λ, which isn't calculated. Correlations that make electrons heavier are left out.", "These are the figures of the magnetic order that is given, and can change much with that order.", "The remaining notes are on the crystal's structure and ground state.", "r²SCAN puts the magnetic metals Cr, Fe and Co too low in energy beside many of their compounds, so one that has been made can seem unstable, most of all where that element is among its competing phases.", "r²SCAN can give a metal moments that are too large, or that the real one lacks, and can choose the wrong order."], "structure": {"cell": {"a": 5.16, "b": 10.329, "c": 3.623}, "sites": [["Fe", "2a", 0, 0, 0], ["Fe", "4g", 0.0059, 0.253, 0], ["Fe", "4h", 0.2467, 0.8754, 0.5], ["Co", "2c", 0, 0.5, 0], ["Ga", "4h", 0.2473, 0.625, 0.5]], "relaxed_in": "r²SCAN", "starting_structure": "a calculated one from the Alexandria database"}, "values": {"plasma_frequency_eV": 3.98, "rms_fermi_velocity_1e5_m_per_s": 4.44, "resistivity_times_mean_free_path_1e-16_ohm_m2": 15.9, "lowest_plasma_frequency_eV": 3.89, "highest_plasma_frequency_eV": 4.04, "resistivity_times_mean_free_path_along_best_axis_1e-16_ohm_m2": 14.3, "resistivity_times_mean_free_path_along_worst_axis_1e-16_ohm_m2": 17.7, "spin_polarisation_of_current_percent": 67}, "ground_state": {"method": "r²SCAN", "program": "dft", "energy_above_hull_meV_per_atom": 24, "magnetic_order": "ferromagnetic"}, "notes_on_the_results": {"notes": ["The plasma frequency is 4.04 eV along b, 4.01 along c and 3.89 along a, with a root mean square of 3.98.", "The resistivity times λ is 14.3 × 10⁻¹⁶ Ω m² along c, 16.1 along b and 17.7 along a, with a harmonic mean of 15.9.", "The mean plasma frequency is 3.64 eV for the majority spin and 1.61 eV for the minority spin, which add in squares. In these sums the two spins have 0.19 and 0.18 states per eV and atom, with root-mean-square velocities of 5.69 and 2.56 × 10⁵ m/s. With one relaxation time, the current's spin polarisation is 67%, in favour of the majority spin."]}, "run_times": {"this_property": ["r²SCAN single point with band energies, 29 runs (16 atoms, 448 k-points, spin-polarised): from 37 s (bands at 160 k-points) to 67 s (bands at 240 k-points) on 16 vCPUs (AMD EPYC), summing to 25 min.", "BoltzTraP2, band interpolation and Boltzmann transport, 4 runs (16 atoms): from 10 s (18 bands, 198 irreducible k-points) to 27 s (19 bands, 1,235 irreducible k-points) on 4 vCPUs (AMD EPYC), summing to 67 s.", "BoltzTraP2, band interpolation and Boltzmann transport (16 atoms, 19 bands, 3,367 irreducible k-points): 48 s on 32 vCPUs (AMD EPYC).", "Together these used 7.2 vCPU-hours."]}}